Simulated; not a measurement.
{"formula": "Pd8Al2Sn", "space_group": "C2/m", "property": "optical response and colour of a metal", "method": {"name": "r²SCAN", "program": "dft", "known_error": "In our tests on 21 metals, its reflectance near 633 nm missed the measured one by 4 percentage points in the median, but by 19 to 28 in copper, TiN and AuAl₂, and in an earlier test by 38 in VN."}, "notes": ["The spectrum is that of independent particles, without local fields or spin–orbit coupling. The free electrons' damping isn't calculated, but taken as 0.1 eV. The transitions between bands are smeared by 0.1 eV, and their lifetimes, which would smooth peaks and dips, are left out.", "A reflectance is a flat surface's at normal incidence, and the colour is that of its mirror reflection in daylight. They and ε are means over polarisations. The film is free-standing and has that mean ε, and the sunlight is AM1.5G. The sphere is far smaller than the wavelength, and a value for a range is a mean over photon energy.", "The lowest plasmon is taken as the first energy at which ε₁ rises through zero with an ε₂ under 2, or under 5 if that zero is sharp."], "values": {"unscreened_plasma_energy_of_free_electrons_eV": 5.5, "least_unscreened_plasma_energy_over_polarisations_eV": 5.05, "polarisation_of_plasmon_and_onset": "in the direction in which the crystal conducts best", "lowest_plasmon_eV": null, "interband_onset_eV": null, "reflectance_percent": {"450 nm": 52, "550 nm": 58, "633 nm": 60, "650 nm": 61}, "permittivity_at_633_nm": {"ε1": -6.9, "ε2": 16}, "interband_ε2": {"0.5 eV": 66, "0.75 eV": 41, "1 eV": 27, "1.25 eV": 22, "1.5 eV": 18, "2 eV": 15, "3 eV": 9.3, "5 eV": 5.7}, "plasmonic_quality_−ε1/ε2_at_633_nm": 0.44, "colour_CIELAB": {"L*": 81, "a*": 0, "b*": 6, "C*": 6}, "sunlight_absorbed_by_an_opaque_piece_percent": 34, "daylight_through_a_10_nm_film_percent": 30, "width_of_hyperbolic_range_eV": 0.0, "absorption_of_a_small_sphere_in_water_um2_per_um3": {"400 to 700 nm": 22, "700 to 1350 nm": 5.3}, "mean_interband_ε2_from_800_to_2500_nm": 32}, "structure": {"cell": {"a": 13.809, "b": 4.075, "c": 6.263, "beta": 108.93}, "sites": [["Pd", "4i", 0.1039, 0, 0.4724], ["Pd", "4i", 0.178, 0, 0.9345], ["Pd", "4i", 0.336, 0, 0.7619], ["Pd", "4i", 0.4611, 0, 0.265], ["Al", "4i", 0.2882, 0, 0.3377], ["Sn", "2a", 0, 0, 0]], "relaxed_in": "r²SCAN", "starting_structure": "a calculated one from the Alexandria database"}, "ground_state": {"method": "r²SCAN", "program": "dft", "energy_above_hull_meV_per_atom": 34, "magnetic_order": "none"}, "notes_on_the_results": {"notes": ["The free electrons' plasma energy is 5.50 eV (6.3 along c, 5.1 along b and 5.0 perpendicular to the bc plane). The plasmon is given for light polarised in the direction in which the crystal conducts best. That polarisation's ε₁ first rises through zero at 4.65 eV, but with an ε₂ of 5.5 that is too damped to count as a plasmon. That polarisation has no plasmon up to 24 eV.", "For light polarised in the direction in which the crystal conducts best, the ε₂ of the transitions between bands is already over 1 at 0.3 eV, the lowest energy that is looked at, so no onset is given.", "At 633 nm, depending on the polarisation, the reflectance runs from 58 to 64%, a contrast of 5 points by the unrounded values.", "The absorption of a small sphere of it in water has no strong, clear peak between 0.5 and 5 eV, but rises to 65 μm² per μm³ by 5 eV. The sphere's plasmon needs ε₁ near −3.5 and a small ε₂.", "From 4.57 eV to 5.87 eV, ε₁ is negative for one polarisation and positive for another, and that is the widest of several such stretches. But to count as hyperbolic it has to be larger in size than ε₂ in both, and no such range is 0.05 eV wide. Within that stretch it comes nearest at 5.49 eV, where ε is −0.49 + 5.6i at 54° from c and 0.49 + 5.6i along b."]}, "run_times": {"this_property": ["r²SCAN single point with independent-particle optics (11 atoms, 432 k-points, 176 bands, k·p interpolation between the k-points): 93 s on 16 vCPUs (AMD EPYC)."]}}